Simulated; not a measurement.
{"formula": "BeH2", "space_group": "Ibam", "property": "relaxed structure and ground state", "method": {"name": "revPBE+D3", "program": "dft", "in_general": "The crystal is relaxed with density functional theory in a plane-wave PAW code, using revPBE+D3, with spin. That is revPBE, a GGA functional, with the D3(BJ) correction for dispersion forces. DFT starts from a learned potential's guess (PET-MAD or PET-OMat) where that lies near the starting structure, and from the starting structure too where the guess goes far. A few collinear magnetic orders are tried wherever a moment survives, and the relaxation keeps the starting symmetry unless such an order lowers it. All this is at 0 K, for perfectly ordered crystals, without zero-point energy, spin–orbit coupling or a Hubbard U."}, "structure": {"cell": {"a": 3.867, "b": 8.584, "c": 7.401}, "sites": [["Be", "4a", 0, 0, 0.25], ["Be", "8j", 0.1242, 0.1683, 0], ["H", "8j", 0.2434, 0.8227, 0], ["H", "16k", 0.248, 0.0906, 0.1554]], "relaxed_in": "revPBE+D3", "starting_structure": "a measured one from the Crystallography Open Database", "before_relaxation": {"space_group": "Ibam", "cell": {"a": 4.16, "b": 9.082, "c": 7.707}, "sites": [["Be", "4a", 0, 0, 0.25], ["Be", "8j", 0.1253, 0.1699, 0], ["H", "8j", 0.2177, 0.8055, 0], ["H", "16k", 0.1949, 0.0895, 0.1515]]}}, "values": {"volume_Å3_per_atom": 6.82, "density_g_per_cm3": 0.89, "formation_energy_eV_per_atom": 0.045, "band_gap_eV": 5.08, "least_direct_gap_eV": 5.17, "magnetic_order": "none"}, "measured": ["Measured at an unlisted temperature: a = 4.160 Å, b = 9.082 Å and c = 7.707 Å (Smith et al., Solid State Communications 67, 491, 1988; COD 1540992). The relaxed volume is 15.6% smaller. In the measured cell, the relaxed fractional coordinates put every atom but H within 0.02 Å of its measured place, and every H within 0.23 Å. A measured place of H is often rough, above all where it was found with X-rays, which hardly see H and put it too near the atom that it is bonded to."], "notes_on_the_results": {"notes": ["Relaxed BeH₂: space group Ibam, 18 atoms in the primitive cell, 6.82 Å³ per atom, 0.89 g/cm³", "Neighbours: Be1 has 4 H at 1.42 Å [BeH₄ tetrahedron, angles 95 to 121°]. Be2 has 4 H (2 at 1.41 and 2 at 1.42 Å) [BeH₄ tetrahedron]. H1 has 2 Be at 1.42 Å (114° apart). H2 has 2 Be at 1.41 and 1.42 Å (116° apart). The shortest Be–Be distance is 2.39 Å.", "Formation energy: 0.045 eV per atom, from hcp Be (space group P6_3/mmc) and H₂ molecules.", "Magnetism: no moments survive from a start with parallel spins.", "Band gap (revPBE+D3): 5.08 eV, indirect, from a point near k = (0, 0.58, 0) to the zone-boundary point k = (0, 1, 0). The least direct gap is 5.17 eV, at the zone-boundary point k = (0, 1, 0). Here k is in the reciprocal axes of the conventional cell."]}, "run_times": {"this_calculation": ["revPBE+D3 single point, 2 runs (18 atoms): 8 s (81 k-points, spin-polarised) and 21 s (375 k-points) on 4 vCPUs (Intel Xeon).", "revPBE+D3 relaxation (18 atoms, 81 k-points, 8 steps): 8 s on 4 vCPUs (Intel Xeon).", "revPBE+D3 single point with band energies, 4 runs (18 atoms, 81 k-points): from 3 s (bands at 20 k-points) to 4 s (bands at 28 k-points) on 4 vCPUs, summing to 14 s.", "s-dftd3, D3 dispersion energies at several volumes (18 atoms): 1 s on 4 vCPUs (AMD EPYC).", "Together these used 3.5 vCPU-minutes."]}}